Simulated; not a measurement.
{"material": "amorphous SiO₂/largely crystalline HfO₂ with an oxide layer of 50% Cs and 50% Gd", "family": "dipole layers between amorphous silica and largely crystalline hafnia", "design": {"dopant": "Gd", "codopant": "Cs", "share": 50}, "added_cations_1e14_per_cm2": {"Cs": 3.63, "Gd": 3.63}, "method": "Learned potentials made this structure. NEP89 quenched the two films, and PET-MAD relaxed them, and then, with every mass set to 25 u, melted the middle of the stack at 5000 K, held it at 3200 K for 4.5 ps, cooled it to 1400 K in 9 ps and then to 100 K, and relaxed it. r²SCAN in VASP at 420 eV (PAW, Γ point, dipole correction) then relaxed it for up to 12 steps, towards 0.12 eV/Å. Atoms tagged 0 stayed where the potentials put them, and those tagged 2 moved as one body. A threshold shift is the vacuum step of a blank, which is the same stack with a layer of HfO₂, less this stack's. The learned potential is poor for open 4f shells, so it melted Y in place of Gd, and only the DFT relaxation tells the two apart. There Gd is trivalent, with its 4f electrons held in the core, so their levels are left out of the gap. Our DFT code has no PAW file of Eu, Gd or Yb with 4f in the core, so VASP calculated these cells. The undoped ones are our DFT code's.", "check_against_measurements": "This method missed its check: for six elements, differences between mean shifts were 0.32 V off, where 0.25 was allowed and predicting no change gives 0.44. That supports a large change's direction, and not its size. The other quantities are unchecked. No measured shift was compared for Cs. Measured with Gd alone, in other stacks: about −0.35 V from a cap of unknown dose, though +0.11 V without the gate's silicon overlayer (Caraveo-Frescas et al., Applied Physics Letters, 2012).", "limits": "There is no silicon channel, gate metal or fixed charge, and the layer was put at the interface by hand. The potentials have no explicit long-range electrostatics. PET-MAD's energies favour large dipoles more than r²SCAN's do, so it probably exaggerates differences between layers. The slab's free faces can set its gap. The melt's height is fixed by an assumed volume for each oxide, which the added thickness mostly repeats.", "note": "This is one small glass. Its step scatters from glass to glass by 0.6 to 1.2 V, depending on the layer, so only the mean of many is a prediction. A state's shares are of its weight inside VASP's PAW spheres, and another division would give other shares.", "zero_of_the_shifts": "The blank only adds HfO₂ to HfO₂, which should shift nothing, yet its vacuum step lies 0.26 ± 0.05 V from that of the stack with no layer, for an unknown cause. So the zero of these shifts is unsure by about that much, and those from the blank were mostly more negative than the measured ones.", "threshold_shift_of_all_cells_V": {"mean": -1.103, "standard_error": 0.09, "cells": 126, "mean_from_the_stack_with_no_layer": -0.842}, "r2SCAN": {"vacuum_step_hafnia_less_silica_eV": 0.044, "slab_gap_eV": 3.756, "highest_filled_state_shares": {"O": 0.83, "Si": 0.0, "Hf": 0.03, "Gd": 0.14, "Cs": 0.0}, "lowest_empty_state_shares": {"O": 0.55, "Si": 0.33, "Hf": 0.02, "Gd": 0.06, "Cs": 0.04}, "threshold_shift_V": -1.637, "largest_force_left_eV_per_angstrom": 0.161, "dopants": {"Cs": {"effective_coordination_number": 5.9, "oxygen_bond_angstrom": 3.177, "share_of_its_oxygens_on_Si": 0.33, "share_of_its_oxygens_on_Hf": 0.62}, "Gd": {"effective_coordination_number": 5.18, "oxygen_bond_angstrom": 2.287, "share_of_its_oxygens_on_Si": 0.11, "share_of_its_oxygens_on_Hf": 0.84}}, "Si_O_Si_bridges": 47, "oxygens_on_one_Si": 2, "O_O_bonds": 0}, "structure_from_the_learned_potentials": {"cell_angstrom": [10.5, 10.5, 30.0], "elements": "O O O Si O Si O Si O O O Si Si O Si O Si O O Si O O O Si Si O O O Si Si O Si O Si O Si O Si O Si O O Si O Si O O O O Si O O O O O O O O O O Si O Si O Si O O O O O Si O O O O O Hf O Hf Hf Hf Hf O O O O Hf O O Hf O O Hf O O Hf O O Hf O O O Hf O O O O Hf O Hf Hf O O O Hf O Hf O Hf O Hf O O Hf O O O O O O O O O O Hf Hf O Hf O Hf O O Hf O Gd O O Cs O O Cs O Cs Gd O Gd Gd O Cs O", "tags": "0001011001011100000101101101110001101010100110110100101011000011010100011111211122112121222222122211211121212212221112121112222121121121221221121111111111111111", "positions_angstrom": [[5.747, 2.725, 7.708], [1.735, 3.892, 5.739], [0.318, 4.396, 7.886], [6.358, 2.985, 9.152], [6.294, 5.914, 7.568], [4.866, 3.58, 11.561], [1.362, 3.939, 10.498], [0.259, 4.372, 6.258], [9.318, 0.576, 5.478], [7.757, 5.562, 12.237], [5.131, 6.697, 5.472], [9.663, 8.726, 11.237], [0.534, 4.94, 9.485], [0.768, 1.898, 12.072], [8.843, 1.992, 6.138], [10.344, 5.91, 5.855], [7.461, 5.685, 8.67], [9.013, 8.357, 6.117], [1.593, 8.544, 7.842], [6.606, 9.021, 11.106], [6.5, 4.325, 5.517], [5.615, 9.008, 9.84], [10.039, 10.051, 12.14], [5.953, 2.95, 6.119], [1.545, 7.933, 9.321], [1.704, 3.924, 13.406], [3.918, 0.04, 8.704], [9.742, 5.319, 10.472], [9.365, 5.784, 12.061], [4.221, 8.957, 9.045], [9.634, 3.344, 5.648], [9.035, 6.769, 6.319], [1.346, 0.962, 8.51], [1.758, 3.258, 11.974], [5.949, 2.569, 12.279], [6.416, 5.857, 5.939], [0.326, 8.615, 10.122], [2.049, 9.017, 6.359], [6.924, 1.719, 9.997], [10.226, 0.905, 8.541], [6.835, 6.372, 9.993], [4.352, 7.884, 7.811], [3.193, 3.701, 6.467], [1.405, 6.323, 9.34], [6.45, 6.175, 11.559], [0.735, 9.336, 5.502], [2.99, 8.369, 9.987], [5.186, 5.177, 11.957], [9.304, 1.963, 7.707], [6.974, 1.476, 11.617], [8.743, 6.346, 7.892], [9.842, 10.011, 7.814], [10.01, 5.138, 13.333], [4.4, 3.028, 5.554], [8.165, 8.895, 10.638], [3.531, 5.275, 6.948], [5.113, 3.591, 9.974], [3.389, 3.0, 11.809], [7.236, 1.981, 5.803], [2.794, 10.474, 6.466], [9.833, 9.723, 6.214], [7.792, 6.409, 5.364], [9.923, 1.113, 11.628], [8.503, 1.707, 12.169], [3.943, 6.858, 6.574], [9.764, 1.04, 10.047], [7.516, 4.09, 8.987], [9.729, 7.398, 12.132], [2.828, 7.73, 5.761], [3.059, 2.506, 7.589], [2.815, 0.906, 7.819], [6.49, 10.44, 11.901], [9.206, 5.663, 19.825], [9.319, 2.865, 21.014], [2.07, 3.732, 16.358], [5.852, 8.12, 20.997], [0.513, 5.642, 24.206], [4.164, 8.337, 18.866], [10.324, 7.553, 16.902], [0.48, 6.775, 20.489], [2.264, 8.307, 23.101], [7.512, 5.643, 24.206], [2.21, 2.899, 21.086], [7.858, 0.159, 15.337], [7.514, 6.895, 22.622], [7.492, 10.467, 20.265], [9.262, 8.306, 23.104], [2.351, 9.556, 17.511], [7.511, 4.171, 22.818], [5.76, 3.055, 23.108], [0.512, 9.422, 22.818], [9.261, 4.495, 24.633], [7.514, 0.391, 24.212], [7.51, 1.644, 22.63], [10.486, 5.531, 17.255], [0.513, 0.39, 24.212], [5.767, 9.744, 24.633], [2.262, 4.493, 24.635], [2.485, 9.715, 19.468], [4.354, 0.143, 20.055], [7.515, 9.424, 22.814], [7.676, 3.052, 18.634], [7.644, 1.975, 20.391], [3.374, 6.055, 17.768], [5.757, 1.687, 24.584], [0.285, 7.945, 18.877], [2.261, 6.935, 24.573], [0.568, 1.77, 20.353], [5.762, 6.938, 24.575], [4.011, 5.643, 24.204], [9.437, 4.121, 18.359], [4.009, 4.17, 22.816], [9.26, 9.742, 24.636], [9.264, 1.685, 24.584], [2.318, 4.369, 18.18], [1.94, 5.571, 19.967], [7.468, 6.785, 20.443], [2.26, 1.683, 24.586], [3.328, 7.869, 16.937], [5.76, 4.497, 24.63], [5.912, 9.484, 19.392], [5.804, 2.678, 20.925], [2.279, 1.22, 19.286], [2.26, 3.052, 23.11], [0.512, 6.894, 22.62], [4.013, 6.895, 22.62], [2.265, 9.741, 24.631], [6.428, 10.475, 17.718], [9.265, 6.936, 24.578], [0.579, 10.21, 20.264], [5.984, 5.675, 19.933], [0.512, 1.643, 22.628], [3.909, 3.356, 18.759], [7.489, 8.106, 18.869], [9.26, 3.055, 23.109], [3.9, 2.124, 20.339], [4.009, 1.644, 22.628], [5.765, 8.307, 23.101], [9.377, 9.529, 17.381], [4.015, 0.39, 24.211], [4.017, 9.423, 22.817], [0.602, 3.332, 18.933], [9.322, 9.544, 19.415], [0.512, 4.17, 22.818], [8.284, 1.247, 17.082], [2.214, 8.114, 20.897], [8.691, 7.333, 15.889], [2.682, 6.832, 12.965], [6.159, 7.727, 12.036], [9.382, 1.132, 19.115], [4.016, 1.423, 16.264], [4.982, 8.156, 15.966], [6.068, 5.115, 17.051], [0.346, 4.333, 15.201], [9.39, 3.17, 16.487], [4.021, 6.594, 20.287], [7.176, 8.88, 16.213], [1.53, 7.569, 15.847], [0.428, 0.046, 14.932], [9.248, 8.105, 20.996]]}, "structure_after_r2SCAN": {"cell_angstrom": [10.5, 10.5, 30.0], "elements": "O O O Si O Si O Si O O O Si Si O Si O Si O O Si O O O Si Si O O O Si Si O Si O Si O Si O Si O Si O O Si O Si O O O O Si O O O O O O O O O O Si O Si O Si O O O O O Si O O O O O Hf O Hf Hf Hf Hf O O O O Hf O O Hf O O Hf O O Hf O O Hf O O O Hf O O O O Hf O Hf Hf O O O Hf O Hf O Hf O Hf O O Hf O O O O O O O O O O Hf Hf O Hf O Hf O O Hf O Gd O O Cs O O Cs O Cs Gd O Gd Gd O Cs O", "tags": "0001011001011100000101101101110001101010100110110100101011000011010100011111211122112121222222122211211121212212221112121112222121121121221221121111111111111111", "positions_angstrom": [[5.747, 2.725, 7.708], [1.735, 3.892, 5.739], [0.318, 4.396, 7.886], [6.36, 2.988, 9.152], [6.294, 5.914, 7.568], [4.848, 3.575, 11.536], [1.354, 3.936, 10.407], [0.259, 4.372, 6.258], [9.318, 0.576, 5.478], [7.744, 5.624, 12.208], [5.131, 6.697, 5.472], [9.704, 8.728, 11.286], [0.52, 4.963, 9.453], [0.762, 1.993, 12.092], [8.843, 1.992, 6.138], [10.344, 5.91, 5.855], [7.461, 5.685, 8.67], [9.013, 8.357, 6.117], [1.593, 8.544, 7.842], [6.616, 9.031, 11.095], [6.5, 4.325, 5.517], [5.652, 9.023, 9.801], [10.106, 10.069, 12.158], [5.953, 2.95, 6.119], [1.549, 7.951, 9.33], [1.9, 4.186, 13.205], [3.918, 0.04, 8.704], [9.693, 5.341, 10.371], [9.357, 5.752, 11.98], [4.24, 8.962, 9.042], [9.634, 3.344, 5.648], [9.035, 6.769, 6.319], [1.346, 0.962, 8.51], [1.787, 3.326, 11.891], [5.949, 2.581, 12.256], [6.416, 5.857, 5.939], [0.342, 8.644, 10.131], [2.049, 9.017, 6.359], [6.914, 1.715, 9.984], [10.226, 0.905, 8.541], [6.807, 6.378, 9.972], [4.352, 7.884, 7.811], [3.193, 3.701, 6.467], [1.394, 6.346, 9.33], [6.419, 6.191, 11.54], [0.735, 9.336, 5.502], [3.006, 8.378, 9.979], [5.175, 5.168, 11.948], [9.304, 1.963, 7.707], [6.98, 1.48, 11.611], [8.743, 6.346, 7.892], [9.842, 10.011, 7.814], [9.988, 4.886, 13.106], [4.4, 3.028, 5.554], [8.192, 8.895, 10.7], [3.531, 5.275, 6.948], [5.126, 3.624, 9.954], [3.391, 2.911, 11.69], [7.236, 1.981, 5.803], [2.794, 10.474, 6.466], [9.833, 9.723, 6.214], [7.792, 6.409, 5.364], [9.949, 1.134, 11.651], [8.504, 1.71, 12.134], [3.943, 6.858, 6.574], [9.808, 1.044, 10.058], [7.516, 4.09, 8.987], [9.797, 7.35, 12.112], [2.828, 7.73, 5.761], [3.059, 2.506, 7.589], [2.815, 0.906, 7.819], [6.458, 10.453, 11.872], [9.524, 5.734, 19.567], [9.619, 2.981, 20.564], [2.308, 3.795, 16.101], [6.158, 8.188, 20.58], [0.833, 5.749, 23.779], [4.452, 8.383, 18.437], [10.433, 7.623, 16.537], [0.779, 6.883, 20.093], [2.584, 8.413, 22.674], [7.832, 5.75, 23.779], [2.541, 2.982, 20.66], [8.029, 0.283, 14.879], [7.833, 7.002, 22.196], [7.75, 10.546, 19.791], [9.582, 8.413, 22.677], [2.626, 9.618, 17.113], [7.83, 4.278, 22.392], [6.079, 3.162, 22.681], [0.831, 9.528, 22.392], [9.58, 4.602, 24.206], [7.833, 0.497, 23.785], [7.83, 1.751, 22.204], [10.449, 5.634, 16.98], [0.832, 0.496, 23.786], [6.087, 9.85, 24.207], [2.582, 4.6, 24.209], [2.793, 9.79, 19.063], [4.678, 0.186, 19.633], [7.835, 9.531, 22.388], [7.902, 3.096, 18.292], [7.933, 2.03, 20.029], [3.666, 6.067, 17.418], [6.077, 1.794, 24.158], [0.524, 8.028, 18.466], [2.58, 7.042, 24.147], [0.89, 1.84, 19.956], [6.082, 7.045, 24.149], [4.331, 5.749, 23.777], [9.676, 4.133, 18.155], [4.328, 4.276, 22.389], [9.58, 9.848, 24.21], [9.584, 1.792, 24.158], [2.665, 4.369, 17.916], [2.202, 5.658, 19.562], [7.801, 6.87, 20.058], [2.579, 1.79, 24.16], [3.527, 7.875, 16.586], [6.079, 4.604, 24.203], [6.204, 9.5, 18.967], [6.11, 2.746, 20.54], [2.603, 1.288, 18.898], [2.58, 3.159, 22.684], [0.832, 7.001, 22.194], [4.332, 7.002, 22.194], [2.584, 9.847, 24.205], [6.624, 10.46, 17.264], [9.584, 7.043, 24.151], [0.896, 10.289, 19.828], [6.354, 5.758, 19.494], [0.832, 1.749, 22.202], [4.283, 3.389, 18.406], [7.824, 8.173, 18.48], [9.58, 3.161, 22.683], [4.231, 2.147, 19.98], [4.329, 1.75, 22.202], [6.085, 8.413, 22.675], [9.595, 9.619, 16.972], [4.334, 0.497, 23.785], [4.336, 9.529, 22.391], [0.912, 3.398, 18.575], [9.616, 9.629, 19.012], [0.832, 4.276, 22.392], [8.499, 1.29, 16.704], [2.514, 8.21, 20.478], [8.86, 7.42, 15.435], [2.844, 7.014, 12.88], [6.114, 7.743, 12.003], [9.68, 1.208, 18.761], [4.386, 1.487, 15.991], [5.067, 8.168, 15.473], [6.395, 5.177, 16.581], [0.509, 4.467, 15.046], [9.687, 3.16, 16.252], [4.349, 6.625, 19.894], [7.315, 8.967, 15.673], [1.678, 7.541, 15.566], [0.939, 0.339, 14.919], [9.557, 8.233, 20.592]]}, "run_times": ["melt and quench of 2 cells with the learned potential PET-MAD, 64 runs (160 atoms): 2,176 to 5,678 s each on 4 vCPUs (AMD EPYC, Intel Xeon).", "r²SCAN relaxation in VASP, 126 runs (160 atoms): 1,190 to 7,216 s each on 16 vCPUs (AMD EPYC, Intel Xeon).", "HSE06 single point in VASP, 4 runs (160 atoms): 1,273 to 1,780 s each on 16 vCPUs (AMD EPYC, Intel Xeon)."]}